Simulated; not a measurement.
{"formula": "Na2[B(OH)4]Cl", "space_group": "P4/nmm", "property": "band gap under pressure", "method": {"name": "r²SCAN, from cells of slightly less and more volume with the shape and atoms relaxed, at 0 K", "program": "dft", "known_error": "In our tests of r²SCAN on nine mostly stiff crystals without moments, the gap's dE/d ln V was on average 1.0 eV from the measured one and its dE/dP 7 meV per GPa, though a soft crystal's error per GPa can be many times that."}, "notes": ["The remaining notes are on the crystal's structure and ground state.", "The gap in r²SCAN is typically 20 to 30% too narrow, by our tests."], "structure": {"origin_choice": 2, "cell": {"a": 7.222, "c": 4.799}, "sites": [["Na", "4d", 0, 0, 0], ["H", "8i", 0.25, 0.0195, 0.4348], ["B", "2b", 0.75, 0.25, 0.5], ["O", "8i", 0.25, 0.5871, 0.3125], ["Cl", "2c", 0.25, 0.25, 0.7627]], "relaxed_in": "r²SCAN", "starting_structure": "a measured one from the Crystallography Open Database"}, "values": {"gap_slope_with_pressure_meV_per_GPa": 116, "gap_slope_with_log_volume_eV": -4.3, "least_direct_gap_slope_with_log_volume_eV": -4.3, "hydrostatic_bulk_modulus_GPa": 37.1}, "ground_state": {"method": "r²SCAN", "program": "dft", "energy_above_hull_meV_per_atom": 0, "band_gap_eV": 5.53, "magnetic_order": "none"}, "notes_on_the_results": {"notes": ["With 2% less and more volume (steps of 0.02 in ln V), and the shape and atoms relaxed, the pressure changes by +0.78 and −0.70 GPa, which is a bulk modulus of 37.1 GPa. Each 1% of volume changes a by 0.35% and c by 0.31%.", "The r²SCAN gap changes by +87 meV when squeezed and by −85 meV when stretched, so dE/d ln V is −4.30 eV and dE/dP is 115.8 meV per GPa.", "The gap stays direct, so the least direct gap has nearly the same slope."]}, "run_times": {"this_property": ["r²SCAN relaxation in a fixed cell, 5 runs (24 atoms, 144 k-points): from 7 s (1 step) to 14 s (5 steps) on 16 vCPUs (AMD EPYC), summing to 49 s.", "r²SCAN single point with band energies, 3 runs (24 atoms, 48 k-points, bands at 31 k-points): 9 to 10 s each on 4 vCPUs (AMD EPYC), summing to 28 s.", "Together these used 15 vCPU-minutes."]}}